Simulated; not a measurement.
{"formula": "TaFeAs", "space_group": "F-43m", "property": "band gap under pressure", "method": {"name": "r²SCAN, from cells of slightly less and more volume with the shape and atoms relaxed, at 0 K", "program": "dft", "known_error": "In our tests of r²SCAN on nine mostly stiff crystals without moments, the gap's dE/d ln V was on average 1.0 eV from the measured one and its dE/dP 7 meV per GPa, though a soft crystal's error per GPa can be many times that."}, "notes": ["The slopes leave out spin–orbit coupling, which can change them.", "The remaining notes are on the crystal's structure and ground state.", "r²SCAN puts the magnetic metals Cr, Fe and Co too low in energy beside many of their compounds, so one that has been made can seem unstable, most of all where that element is among its competing phases.", "The gap in r²SCAN is typically 20 to 30% too narrow, by our tests."], "caution": "Some of these results are doubtful; see the notes after them.", "structure": {"cell": {"a": 5.658}, "sites": [["Ta", "4a", 0, 0, 0], ["Fe", "4c", 0.25, 0.25, 0.25], ["As", "4b", 0.5, 0.5, 0.5]], "relaxed_in": "r²SCAN", "starting_structure": "a calculated one from the Alexandria database"}, "values": {"gap_slope_with_pressure_meV_per_GPa": -0.8, "gap_slope_with_log_volume_eV": 0.17, "least_direct_gap_slope_with_log_volume_eV": -1.77, "hydrostatic_bulk_modulus_GPa": 213}, "ground_state": {"method": "r²SCAN", "program": "dft", "energy_above_hull_meV_per_atom": 53, "band_gap_eV": 1.16, "band_gap_with_spin_orbit_eV": 1.13, "magnetic_order": "none"}, "notes_on_the_results": {"notes": ["With 2% less and more volume (steps of 0.02 in ln V), and the shape and atoms relaxed, the pressure changes by +4.44 and −4.06 GPa, which is a bulk modulus of 213 GPa.", "The r²SCAN gap changes by −4 meV when squeezed and by +3 meV when stretched, so dE/d ln V is 0.17 eV and dE/dP is −0.8 meV per GPa.", "The least direct gap changes by +36 meV when squeezed and by −35 meV when stretched, so its dE/d ln V is −1.77 eV and its dE/dP is 8.3 meV per GPa.", "A slope of under 1 eV in the volume is within the method's error, so even its sign is unsure."]}, "run_times": {"this_property": ["r²SCAN relaxation in a fixed cell, 3 runs (3 atoms, 9×9×9 k-mesh, 1 step): 7 to 10 s each on 4 vCPUs (Intel Xeon), summing to 27 s.", "r²SCAN single point with band energies, 3 runs (3 atoms, 6×6×6 k-mesh, bands at 34 k-points): 7 s each on 4 vCPUs (Intel Xeon), summing to 21 s.", "Together these used 3.2 vCPU-minutes."]}}